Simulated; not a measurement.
{"formula": "Rb2CaThS4", "space_group": "P2/m", "property": "spin–orbit splittings at the band edges", "method": {"name": "r²SCAN with spin–orbit coupling", "program": "dft", "known_error": "In our tests on 11 semiconductors with no atom heavier than tellurium, r²SCAN's split-off energies were typically 5% under the measured ones (in Carrier and Wei, arXiv:cond-mat/0403409), while its gaps are usually too narrow, and its spin splittings have had only one test against measurement (Sakano et al., arXiv:1205.3005)."}, "notes": ["The bands, and so the gap, were made self-consistent with spin–orbit coupling, with no atom moved.", "The crystal has an inversion, which with time reversal keeps every level twofold, so no band's spins are split.", "Coordinates of k are in the reciprocal axes of the conventional cell.", "The remaining notes are on the crystal's structure and ground state.", "The gap in r²SCAN+rVV10 is typically 20 to 30% too narrow, by our tests."], "values": {"r²SCAN_gap_without_the_coupling_eV": 2.69, "r²SCAN_gap_with_the_coupling_eV": 2.69, "valence_top_at": "zone-boundary point k = (0.5, 0, −0.5)", "conduction_bottom_at": "Γ", "valence_spin_splitting_meV": 0, "valence_spin_splitting_coefficient_α_eV_Å": 0, "conduction_spin_splitting_meV": 0, "conduction_spin_splitting_coefficient_α_eV_Å": 0}, "structure": {"cell": {"a": 7.175, "b": 4.212, "c": 7.979, "beta": 107.66}, "sites": [["Rb", "1a", 0, 0, 0], ["Rb", "1e", 0.5, 0.5, 0], ["Ca", "1f", 0, 0.5, 0.5], ["Th", "1g", 0.5, 0, 0.5], ["S", "2m", 0.2423, 0, 0.6959], ["S", "2n", 0.2742, 0.5, 0.3016]], "relaxed_in": "r²SCAN+rVV10", "starting_structure": "a calculated one from the Alexandria database"}, "ground_state": {"method": "r²SCAN+rVV10", "program": "dft", "energy_above_hull_meV_per_atom": 6, "magnetic_order": "none"}, "notes_on_the_results": {"notes": ["Without the coupling, neither edge is a threefold level that lies clear of the other bands, so no split-off energy is given."]}, "run_times": {"this_property": ["r²SCAN single point, 2 runs (8 atoms): 9 s (48 k-points) and 16 s (168 k-points) on 4 vCPUs (Intel Xeon).", "r²SCAN single point with band energies, 3 runs (8 atoms, 48 k-points): from 9 s (bands at 11 k-points) to 23 s (bands at 96 k-points) on 4 vCPUs (Intel Xeon), summing to 45 s.", "r²SCAN+SOC single point with band energies (8 atoms, 48 k-points, with a search for the band edges over many further k-points): 16 s on 16 vCPUs (Intel Xeon).", "Together these used 8.9 vCPU-minutes."]}}